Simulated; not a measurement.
{"formula": "Cs2InPu3O12", "space_group": "R-3m", "property": "effective masses", "method": {"name": "r²SCAN without spin–orbit coupling or phonons, as the bare bands' conductivity masses, averaged over each edge's carriers at 300 K", "program": "The DFT code and BoltzTraP2 26.3.1"}, "notes": ["A carrier's mass is the harmonic mean over directions.", "The distance to the next band is the least at one k-point, among the states within 0.1 eV of the edge.", "The masses are averaged over magnetic domains.", "A density-of-states mass is that of one band with both spins which would hold as many carriers.", "The moments are held in their order, which a real crystal may have lost at 300 K. Another order, even of nearly the same energy, can halve or double a heavy mass.", "In reality an actinide's 5f bands are much changed by spin–orbit coupling and by correlation, which are left out, so the figures for any edge that is made of them are only a rough guide.", "Coordinates of k are in the reciprocal axes of the conventional cell.", "The remaining notes are on the crystal's structure and ground state.", "A partly filled 5f shell has several states in r²SCAN, and a calculation can end in one that is up to 0.1 eV per atom above the lowest, with another gap and another ranking of the magnetic orders.", "r²SCAN puts the filled 5f levels of plutonium too high and the empty ones too low, so the real gap may be much wider than r²SCAN's, as it was by 1.5 to 2 eV in our tests of three dioxides.", "With spin–orbit coupling a gap in r²SCAN is usually too narrow, so it needn't be nearer the real one than the gap without.", "r²SCAN can choose the wrong magnetic order, or give one to a crystal that really has none."], "caution": "Some of these results are doubtful; see the notes after them.", "structure": {"cell": {"a": 7.909, "c": 18.114}, "sites": [["Cs", "6c", 0, 0, 0.3767], ["In", "3a", 0, 0, 0], ["Pu", "9d", 0.5, 0, 0.5], ["O", "18h", 0.1267, 0.8733, 0.1875], ["O", "18h", 0.1311, 0.8689, 0.9354]], "relaxed_in": "r²SCAN", "starting_structure": "a calculated one from the Alexandria database"}, "values": {"electron_mass_mₑ": 2.7, "electron_masses_by_direction_mₑ": {"in the ab plane": 2.4, "along c": 3.7}, "electron_density_of_states_mass_mₑ": 1.8, "effective_density_of_conduction_states_at_300_K_per_cm3": 6.1e+19, "conduction_bottom_at": "zone-boundary point k = (0, 0, 1.5)", "distance_to_the_next_conduction_band_of_its_spin_eV": 0.0, "distance_to_the_conduction_bottom_of_the_other_spin_eV": 0.5, "hole_mass_mₑ": 7.3, "hole_masses_by_direction_mₑ": {"in the ab plane": 5.4, "along c": 27}, "hole_density_of_states_mass_mₑ": 5.8, "effective_density_of_valence_states_at_300_K_per_cm3": 3.5e+20, "valence_top_at": "near k = (0.21, 0.21, 1.48)", "distance_to_the_next_valence_band_of_its_spin_eV": 0.02, "distance_to_the_valence_top_of_the_other_spin_eV": 0.78}, "ground_state": {"method": "r²SCAN", "program": "dft", "energy_above_hull_meV_per_atom": 54, "magnetic_order": "ferromagnetic", "kind_of_order_is_decided_in_this_method": false}, "notes_on_the_results": {"notes": ["HSE06 puts the valence top at zone-boundary point k = (0, 0, 1.5), so the holes' masses may differ from these.", "The gap of these bands, 0.75 eV, is well under HSE06's, 2.07, so their edges may be other states than the real ones, or have other shapes.", "The remaining notes are on the crystal's structure and ground state.", "The ground state's moments on plutonium are the spins alone, without the orbital moments that spin–orbit coupling brings. The real moments on plutonium, and their order, may be quite different, or they may vanish.", "The magnetic order is undecided, since an order that lay near or below parallel spins in rougher runs has no final run on this structure.", "A distortion to a lower symmetry strains the crystal by up to 0.6% and shifts atoms by up to 0.09 Å, which is averaged out in the structure that is given."], "on_the_method": {"known_error": "We have no test on magnets or on bands as narrow as its holes', whose masses depend strongly on the functional, and whose real carriers often hop as small polarons."}}, "run_times": {"this_property": ["r²SCAN single point with band energies, 6 runs (18 atoms, 5×5×5 k-mesh, spin-polarised): from 69 s (bands at 119 k-points) to 4.8 min (bands at 320 k-points) on 16 vCPUs, summing to 20 min.", "BoltzTraP2, band interpolation and Boltzmann transport (18 atoms, 9 bands, 420 irreducible k-points): 6 s on 4 vCPUs (Intel Xeon).", "Together these used 5.3 vCPU-hours."]}}